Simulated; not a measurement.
{"title": "F* + H* → HF(g), at two neighbouring top atoms (Si–F and Ge–H) on otherwise H-covered Si(111)", "sort": "recombinative desorption", "process": "epitaxy on Si from the vapour, or its doping, pretreatment or contamination", "equation": "F* + H* → HF(g)", "surface": "H-covered Si(111): unreconstructed. Each dangling bond bears H, except at the reacting site. The site is two neighbouring top atoms (Si and Ge), of which the first bears F and the second H. In the equation, * marks a group on the surface.", "series": [{"series": "recombinative desorption, as the reaction changes (crystal: Si; face: (111); cover of the other sites: H; site: two neighbouring top atoms; site's atoms: Si and Ge)", "what_changes": "the reaction", "here": "F* + H* → HF(g), at two neighbouring top atoms (Si–F and Ge–H)"}, {"series": "recombinative desorption, as the face changes (reaction: F* + H* → HF(g); crystal: Si; cover of the other sites: H; site's atoms: Si and Ge)", "what_changes": "the face", "here": "(111), at two neighbouring top atoms (Si–F and Ge–H)"}, {"series": "recombinative desorption, as the site's atoms change (reaction: F* + H* → HF(g); crystal: Si; face: (111); cover of the other sites: H; site: two neighbouring top atoms)", "what_changes": "the site's atoms", "here": "at two neighbouring top atoms (Si–F and Ge–H)"}], "method": {"slab": "The slab has 8 atomic layers, and was built at the bulk's r²SCAN+rVV10 lattice constants. Its lowest two layers are held, as is the underside's ending of H. The top's reconstruction and cover were chosen, and weren't tested against others. For this record DFT relaxed all but the 27 held atoms of the slab's 90 (GeSi₇₁H₁₇F), in a periodic cell of 11.53 by 11.53 Å at 120° (1.15 nm²) that is 27.5 Å high.", "dft": "Plane-wave PAW DFT in our DFT code, with a cutoff of 570 eV (around which the plane waves fade out), a 2×2 mesh of k-points shifted from Γ by 0.5 and 0.5 of a step, Gaussian smearing of 0.02 eV and a dipole correction. Each gas is one molecule in a box, at the same cutoff. Structures were converged on r²SCAN+rVV10's own forces, to 0.03 eV/Å unless a doubt says otherwise, by our optimiser, in which a learned potential only chooses the next point. Each energy is then a single point with a search for lower electronic states, magnetic ones included. The values in HSE06-D3(BJ), rev-vdW-DF2 and RPBE are such single points on r²SCAN+rVV10's structures, and not those methods' own minima or saddles. RPBE has no dispersion term, so can put a state that dispersion binds, as it does a large adsorbed molecule, far too high.", "search": "Paths were searched with the potential PET-MAD (PET-MAD-S 1.6, learned from r²SCAN without spin), with D3(BJ) added. From 1 choice of reacting atoms it relaxed 283 poses with the bonds half made, tried to climb from 1 of them to saddles, and drove the bonds from 30 other starts, and found 28 paths, repeats included. 2 of the lowest paths were then tried in DFT. A path, or another reaction altogether, may exist.", "zero_point_terms": "They are harmonic, from the vibrations of 9 atoms at and around the reacting bonds, with all the others held. Each is for r²SCAN+rVV10's own states, and needn't suit a method whose value is between others."}, "known_errors": ["This sort of step missed our check against measurements. Against 6 measured barriers to the desorption of H₂ from Si, Ge and diamond, and of HCl and HBr from Ge, with zero-point terms added and the lowest of our mechanisms for each, r²SCAN+rVV10 was off by 0.33 eV on average (15% of their mean size), and too high in 4. On the same structures the error was 0.34 eV (15%) in HSE06-D3(BJ), 0.43 eV (19%) in rev-vdW-DF2, 0.49 eV (21%) in RPBE. Of 8 differences over 0.3 eV between those cases, r²SCAN+rVV10 had the right sign in 8, and was off by 0.63 eV (39%) on average. Most of the references rest on desorption peaks with an assumed prefactor, and are uncertain by about 15%. The largest misses, on diamond, are each for one mechanism. ", "In 94 random steps of this kind, a second search with two to four times the tries found a path more than 0.1 eV lower, or one with no barrier, in 6, where barriers averaged 1.0 eV. Six slower ones hadn't ended, and neither search can find a mechanism that wasn't among its routes.", "On our structures, mostly of non-metals, VASP's single points repeated 133 of r²SCAN+rVV10's barriers to 0.008 eV on average (1% of their mean size), and 159 reaction energies to 0.012 eV (1%). A finer k-mesh moved such values by under 0.01 eV on average (under 1%), and by 0.17 eV at most.", "Energies are electronic ones, extrapolated to no smearing, with no zero-point, thermal or entropy terms and no spin–orbit coupling. They hold for this slab and coverage, and the slab's size wasn't varied for this case."], "doubts": ["Some of these results are doubtful; see the notes after them."], "reacting_bonds": {"where_the_product's_search_began": "the two groups join and leave", "bonds_to_form": ["F89–H90"], "bonds_to_break": ["Ge1–H90"], "bonds_free_to_break_or_stay": ["Si5–F89"]}, "outcome": "No path for this step was found, so the barrier is unknown. One search ended thus: “The path has a hump, at which no saddle was found.” The product is the lowest that a separate search with the potential found, relaxed by DFT.", "values": [{"quantity": "barrier", "definition": "No path was found.", "eV": null}, {"quantity": "reaction energy", "definition": "The energy of the products apart less that of the surface before the step. It's negative where the step releases energy. The surface after is the lowest of 3 relaxed forms.", "eV": {"r²SCAN+rVV10": 3.07, "HSE06-D3(BJ)": 2.91, "rev-vdW-DF2": 2.96, "RPBE": 2.65}, "agreement": "The slab's 3 methods with dispersion agree on the sign, and span 0.16 eV, or 5% of r²SCAN+rVV10's value. RPBE, without dispersion, has the same sign as r²SCAN+rVV10.", "zero_point_term_to_add_eV": {"r²SCAN+rVV10": -0.03}}], "states": {"about": "All of these are r²SCAN+rVV10's, unless a key names another method. An atom's number is its place in the cell, and a bonded neighbour is any atom within about 1.3 times the sum of the covalent radii, which at a saddle can be a mere contact. Energies count from the surface before the step, with any arriving gas far away. Stiff vibrations are the harmonic ones above 1300 cm⁻¹, of the atoms around the reacting bonds alone. Bader's charges are left out where their basins were doubtful, and on a slab with covalent bonds between like atoms, where their signs can mislead. Löwdin's are on another scale, and are too positive by the electrons that their orbitals miss, as their mean shows. Atoms' moments are Hirshfeld's. A slab's gap and edges are those of the whole thin slab at its k-points, surface states and underside included, so they aren't the material's own. Those points omit Γ, so they can overstate even the slab's gap, and serve only to compare states. Where a molecule has no bound empty level, its LUMO is a state of its box. The dipole is the whole cell's, and is positive where its positive end is on top.", "in_order": [{"state": "the surface before the step", "is": "a minimum", "energy_eV": 0.0, "lengths_Å": {"F89–H90": 3.85, "Ge1–H90": 1.54, "Si5–F89": 1.62}, "stiff_vibrations_per_cm": [2060], "bonded_neighbours_Å": {"Ge1": "H90 1.54, Si10 2.38, Si13 2.38, Si14 2.38", "Si5": "F89 1.62, Si14 2.34, Si18 2.34, Si17 2.35", "F89": "Si5 1.62", "H90": "Ge1 1.54"}, "loewdin_charges_e": {"Ge1": 0.03, "Si5": 0.7, "F89": -0.48, "H90": -0.01, "mean of all atoms": 0.04}, "gap_eV": {"r²SCAN+rVV10": 1.25, "HSE06-D3(BJ)": 1.66}, "band_edges_from_the_vacuum_eV": {"r²SCAN+rVV10": {"highest_filled": -5.18, "lowest_empty": -3.94}, "HSE06-D3(BJ)": {"highest_filled": -5.42, "lowest_empty": -3.76}}, "dipole_e_Å": -0.13}, {"state": "the surface after the step", "is": "a minimum", "bonded_neighbours_Å": {"Ge1": "Si10 2.37, Si14 2.37, Si13 2.37", "Si5": "Si14 2.32, Si18 2.32, Si17 2.33"}, "loewdin_charges_e": {"Ge1": -0.05, "Si5": 0.03, "mean of all atoms": 0.04}, "moments_muB": {"cell": 0.0, "Si5": -0.58, "Ge1": 0.55}, "gap_eV": {"r²SCAN+rVV10": 0.92, "HSE06-D3(BJ)": 1.33}, "band_edges_from_the_vacuum_eV": {"r²SCAN+rVV10": {"highest_filled": -5.02, "lowest_empty": -4.1}, "HSE06-D3(BJ)": {"highest_filled": -5.23, "lowest_empty": -3.9}}, "dipole_e_Å": -0.03}, {"state": "the leaving gas", "is": "a molecule of HF", "lengths_Å": {"F89–H90": 0.92}, "stiff_vibrations_per_cm": [4092], "bonded_neighbours_Å": {"F89": "H90 0.92", "H90": "F89 0.92"}, "loewdin_charges_e": {"F89": -0.46, "H90": 0.53, "mean of all atoms": 0.04}, "homo_lumo_gap_eV": {"r²SCAN+rVV10": 9.74, "HSE06-D3(BJ)": 10.74}}]}, "structures": {"about": "Positions in Å of the reacting groups and the atoms that hold them, with the vacuum along +z. The slab is periodic in its plane, so two bonded atoms may be printed a cell apart. The minima and saddles are r²SCAN+rVV10's.", "the surface before the step": "Ge1 0.00 2.22 17.69; Si5 1.93 5.55 17.64; Si10 0.00 -0.03 16.90; Si13 -1.94 3.34 16.90; Si14 1.95 3.33 16.90; Si17 0.00 6.66 16.90; Si18 3.85 6.66 16.90; F89 1.93 5.55 19.26; H90 0.00 2.21 19.23", "the surface after the step": "Ge1 0.00 2.21 17.65; Si5 1.93 5.56 17.59; Si10 0.00 -0.04 16.90; Si13 -1.95 3.34 16.91; Si14 1.95 3.34 16.92; Si17 0.00 6.66 16.91; Si18 3.86 6.66 16.90"}, "notes_on_the_results": {"doubts": ["A further relaxation, which began with an unpaired electron on each lone dangling bond, lowered the surface after the step by 0.16 eV in r²SCAN+rVV10, and the values use that form. The way to it wasn't calculated, and any other state with two such bonds may be too high by about as much."]}, "run_times": ["relaxations with the learned potential PET-MAD and D3(BJ) (90 atoms): 18 s on 8 vCPUs (AMD EPYC).", "search for the step's paths with the learned potential PET-MAD and D3(BJ), 2 runs (90 atoms): 863 to 1,925 s each on 16 vCPUs (AMD EPYC, Intel Xeon).", "r²SCAN+rVV10 relaxation in our DFT code, with the learned potential PET-MAD choosing the steps, 6 runs (88 to 90 atoms): 62 to 300 s each on 16 vCPUs (AMD EPYC, Intel Xeon).", "r²SCAN+rVV10 single point in our DFT code, with a search for lower electronic states, 6 runs (88 to 90 atoms): 94 to 236 s each on 16 vCPUs (AMD EPYC, AMD EPYC 9755, Intel Xeon).", "r²SCAN+rVV10 search for saddles and their ends in our DFT code, with the learned potential PET-MAD choosing the steps, 2 runs (90 atoms): 7,579 to 17,882 s each on 16 vCPUs (AMD EPYC, Intel Xeon).", "search for the lowest product with the learned potential PET-MAD and D3(BJ) (90 atoms): 64 s on 16 vCPUs (Intel Xeon).", "r²SCAN+rVV10 relaxation of a molecule in our DFT code, with the learned potential PET-MAD choosing the steps (2 atoms): 17 s on 8 vCPUs (AMD EPYC).", "r²SCAN+rVV10 single point of a molecule in our DFT code, with a search for lower electronic states (2 atoms): 24 s on 8 vCPUs (AMD EPYC 9755).", "rev-vdW-DF2 single point of a molecule in our DFT code, with a search for lower electronic states (2 atoms): 16 s on 8 vCPUs (AMD EPYC).", "RPBE single point of a molecule in our DFT code, with a search for lower electronic states (2 atoms): 9 s on 8 vCPUs (AMD EPYC).", "HSE06-D3(BJ) single point of a molecule in our DFT code, with a search for lower electronic states (2 atoms): 17 s on 8 vCPUs (AMD EPYC).", "rev-vdW-DF2 single point in our DFT code, with a search for lower electronic states, 2 runs (88 to 90 atoms): 45 to 284 s each on 16 vCPUs (AMD EPYC, Intel Xeon).", "RPBE single point in our DFT code, with a search for lower electronic states, 2 runs (88 to 90 atoms): 53 to 111 s each on 16 vCPUs (AMD EPYC, Intel Xeon 6975P-C).", "HSE06-D3(BJ) single point in our DFT code, with a search for lower electronic states, 2 runs (88 to 90 atoms): 17 to 20 s each on one H100.", "r²SCAN+rVV10 force constants by finite differences in our DFT code, 2 runs (88 to 90 atoms): 432 to 1,539 s each on 16 vCPUs (AMD EPYC, Intel Xeon).", "r²SCAN+rVV10 force constants by finite differences in our DFT code (2 atoms): 37 s on 8 vCPUs (AMD EPYC)."]}